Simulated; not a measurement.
{"about": "The threshold displacement energy is the least kinetic energy that one atom of a crystal has to be given for a defect to be left behind. It decides which ions and electrons damage the crystal in plasma etching, ion implantation and electron microscopy, and it depends strongly on the direction of the kick.", "case": "O, bonded to 2 Si, in SiO2 (α-quartz structure), kicked in one direction (random direction 3, along [−0.37 −0.63 1 −0.83], 23° from pointing at a bonded neighbour)", "series": ["Displacing O, bonded to 2 Si, in SiO2 (α-quartz structure), as the kick's direction (indexed in hexagonal axes) changes", "Displacing an atom X, bonded to 2 A, in crystals AX2 of the α-quartz structure, with the kick's direction fixed (random direction 3, along [−0.37 −0.63 1 −0.83], 23° from pointing at a bonded neighbour), as the crystal changes"], "method": "Born–Oppenheimer molecular dynamics in r²SCAN, in VASP (plane waves to 400 eV, the PAW files Si_GW, O_GW_new, the Γ point alone, no spin, and Gaussian smearing of 0.1 eV), in a cell of 180 atoms at the lattice constants of r²SCAN. One atom of the relaxed crystal is given the kick, and our own velocity Verlet integrator moves the atoms on VASP's forces. Friction on the half of the atoms that lie farthest from the kick stands in for the rest of the crystal. A trajectory ends once every atom is back on a site of its own element, though not necessarily its first one, or once the damage has stopped changing. What is left is then relaxed, and counts as damage if an atom is still out of place and the cell lies over 0.5 eV above the perfect one. The kick is raised in strides of 20%, or more while no atom gets far, and the first stride that leaves damage is halved. Where an atom first went over 1.8 bonds and came back, at under two thirds of the threshold, the kicks 9.5% on either side are tried too.", "limits": "The nuclei are classical and start at rest, with no thermal or zero-point motion, which would blur the threshold. The electrons stay in their lowest state without spin, so excited states and doping play no part. The cell as a whole is neutral, though a vacancy and an interstitial in it can take opposite charges. Damage counts as lasting if it's still there at the end, however small the barrier to its healing, so much of it may not survive at room temperature. A stronger kick doesn't always leave more damage, and a narrow window of damage can be missed between the kicks that were tried, or below them.", "tests_of_the_method": "The cell's size, the friction and the rules for ending a trajectory were tested without DFT, on 180 thresholds in eight classical models of Si, diamond, SiC, GaN, CdTe, quartz and MgO, against longer runs in cells of about 4,000 atoms with no friction, and with the damage relaxed in both. Of the thresholds for any damage, 60% were the same and 86% within 20%, but 8% differed by over a factor of 1.5, and those for a vacancy and an interstitial did about as well. In the same models a search in steps of 9.5% found a lower window of damage in a tenth of the cases, a median 30% lower. The PAW files' errors at short range are from two free atoms' energy in r²SCAN, in VASP at 400 eV, less that with all electrons, in PySCF. Of 24 relaxed vacancy–interstitial pairs that were drawn at random (in Al2O3, AlN, GaAs, Ge, MgO, Si3N4, SiC, SiGe, SiO2), and run for 0.5 ps at about 250 K, 24 lasted. ", "lab_check": "In oxides this method missed its check against measurements. It sets r²SCAN's least threshold for a vacancy and an interstitial, over 10 to 16 directions, against one study's least threshold for each atom, as measured by irradiation with electrons: Al in Al2O3, 16.4 against 18 eV (−9%, Radiation Effects 74, 181 (1983)); O in Al2O3, 21.6 against 76 eV (−72%, Radiation Effects 74, 181 (1983)); O in MgO, 19.7 against 49 eV (−60%, J. Chem. Phys. 90, 807 (1989)). Other measurements for O in Al2O3 run from 40 to 90 eV. The median error is 60%, against a pass mark of 25%. Of the 3 pairs whose measured values differ by a factor of 1.5 or more, 3 are in the right order, against a mark of 80%, and the error in their log ratios is 81% of those ratios' size, against a mark of 50%. That is 3 of the 6 atoms that were planned, and the rest were left out for their cost and their little use in chips. Our damage may be among any element and has to last only a picosecond or less, whereas a measurement is put down to one element, and sees only defects that last far longer. The cause of the miss isn't known. These lowest pairs were each run for 0.5 ps at about 280 K and at 890 K. That of O in Al2O3 healed in one of its two runs, but the next lowest, at 23.7 eV, lasted, as did the other two.", "crystal_in_r²SCAN": {"name": "SiO2 (α-quartz structure)", "axes_in_which_directions_are_indexed_Å": {"a": [4.908, 0.0, 0.0], "b": [-2.454, 4.25, 0.0], "c": [0.0, 0.0, 5.402]}, "volume_per_atom_Å³": 12.52, "masses_Da": {"Si": 28.08, "O": 16.0}, "shortest_distance_between_the_supercell's_images_Å": 14.1, "the_struck_atom's_bonds_Å": {"Si": [1.62, 1.62]}, "the_struck_atom's_Bader_charge": -1.61, "mean_Bader_charges": {"Si": 3.23, "O": -1.62}}, "direction": {"name": "random direction 3, along [−0.37 −0.63 1 −0.83], 23° from pointing at a bonded neighbour", "unit_vector": [-0.31, -0.799, -0.515], "atoms_near_its_line": [{"element": "Si", "ahead_Å": 1.51, "aside_Å": 0.59}, {"element": "O", "ahead_Å": 2.47, "aside_Å": 0.91}, {"element": "O", "ahead_Å": 4.98, "aside_Å": 1.45}]}, "threshold_displacement_energy_in_r²SCAN": {"for_any_lasting_damage": {"eV": 34.2, "between_eV": [32.6, 35.7]}, "for_a_vacancy_and_an_interstitial": {"eV": 41.0, "between_eV": [39.1, 42.8]}, "about": "Each is the middle of the two kicks that it lies between. The second needs an empty site: one that is left over when as many sites as possible are each given an atom of their own, within 0.8 of their shortest bond, or 0.65 for an atom of another element that has a nearer site. In this open network, an atom with up to four neighbours also fills its first site while it keeps half of them, and has no bond to its own element. And a left-over site with up to four neighbours counts as empty only if the changes in all the atoms' coordination numbers, taken without sign and with 2 more for each bond between anions, add up to more than its own number of neighbours. Otherwise the network is taken to have only switched bonds. The second is usually sought up to three times the first, or 153 eV. The first also counts switched bonds and swapped atoms, if they cost over 0.5 eV. Either counts damage among any of the crystal's elements, and not only the struck one."}, "kicks_tried_in_r²SCAN": [{"kick_eV": 11.9, "outcome": "no damage: the crystal healed", "farthest_move_of_the_struck_atom_Å": 1.23, "most_kinetic_energy_of_another_atom_eV": 5.2, "fs": 183, "steps": 100, "drift_in_energy_as_percent_of_the_kick": 0.6, "run_again_with_shorter_steps_and_a_tighter_tolerance_because": "A trajectory's total energy drifted by over 6% of its kick of 11.9 eV."}, {"kick_eV": 14.3, "outcome": "no damage: the crystal healed", "farthest_move_of_the_struck_atom_Å": 1.46, "most_kinetic_energy_of_another_atom_eV": 6.4, "fs": 202, "steps": 75, "drift_in_energy_as_percent_of_the_kick": 6.2}, {"kick_eV": 17.2, "outcome": "no damage: the crystal healed as it was relaxed", "farthest_move_of_the_struck_atom_Å": 1.66, "most_kinetic_energy_of_another_atom_eV": 7.6, "fs": 220, "steps": 78, "drift_in_energy_as_percent_of_the_kick": 6.0}, {"kick_eV": 20.6, "outcome": "no damage: the crystal healed as it was relaxed", "farthest_move_of_the_struck_atom_Å": 1.79, "most_kinetic_energy_of_another_atom_eV": 9.3, "fs": 222, "steps": 90, "drift_in_energy_as_percent_of_the_kick": 1.7}, {"kick_eV": 24.8, "outcome": "no damage: the crystal healed", "farthest_move_of_the_struck_atom_Å": 1.7, "most_kinetic_energy_of_another_atom_eV": 11.2, "fs": 223, "steps": 102, "drift_in_energy_as_percent_of_the_kick": 1.6}, {"kick_eV": 29.7, "outcome": "no damage: the crystal healed", "farthest_move_of_the_struck_atom_Å": 2.0, "most_kinetic_energy_of_another_atom_eV": 13.4, "fs": 171, "steps": 92, "drift_in_energy_as_percent_of_the_kick": 1.0}, {"kick_eV": 32.6, "outcome": "no damage: the crystal healed", "farthest_move_of_the_struck_atom_Å": 2.13, "most_kinetic_energy_of_another_atom_eV": 14.5, "fs": 177, "steps": 95, "drift_in_energy_as_percent_of_the_kick": 0.7}, {"kick_eV": 35.7, "outcome": "damage with no empty site (atoms between sites or sharing one: 2 O; atoms that are shifted, but keep their neighbours: 1 Si)", "farthest_move_of_the_struck_atom_Å": 2.27, "most_kinetic_energy_of_another_atom_eV": 15.9, "stored_energy_eV": 4.89, "fs": 444, "steps": 203, "drift_in_energy_as_percent_of_the_kick": 1.6}, {"kick_eV": 39.1, "outcome": "no damage: the crystal healed", "farthest_move_of_the_struck_atom_Å": 2.47, "most_kinetic_energy_of_another_atom_eV": 17.3, "fs": 458, "steps": 201, "drift_in_energy_as_percent_of_the_kick": 1.1}, {"kick_eV": 42.8, "outcome": "damage (empty sites: 1 O; atoms between sites or sharing one: 2 O)", "farthest_move_of_the_struck_atom_Å": 4.04, "most_kinetic_energy_of_another_atom_eV": 18.7, "stored_energy_eV": 8.35, "fs": 409, "steps": 170, "drift_in_energy_as_percent_of_the_kick": 1.2}], "course_of_the_weakest_damaging_kick_in_r²SCAN": {"kick_eV": 35.7, "columns": ["fs", "the struck atom's distance from its site, Å", "its kinetic energy, eV", "the cell's potential energy, eV"], "rows": [[2.71, 0.53, 23.59, 11.54], [3.84, 0.7, 13.24, 19.15], [5.88, 0.87, 9.67, 11.98], [8.65, 1.02, 10.8, 8.72], [12.55, 1.28, 8.83, 12.45], [19.0, 1.72, 7.12, 14.41], [27.61, 2.23, 1.4, 22.79], [41.57, 1.89, 2.32, 21.64], [61.98, 1.43, 2.09, 22.55], [92.8, 2.17, 1.19, 19.7], [140.28, 1.92, 0.49, 20.77], [209.81, 1.9, 0.29, 17.31], [313.09, 2.17, 0.14, 13.58]], "highest_potential_energy": {"eV": 25.56, "as_percent_of_the_kick": 72, "fs": 49.6, "the_struck_atom's_distance_from_its_site_Å": 1.62}, "most_kinetic_energy_of_another_atom": {"element": "Si", "eV": 15.89, "fs": 7.7}, "closest_approaches_Å": {"O–O": 1.67, "O–Si": 1.08, "Si–Si": 2.51}, "error_of_the_PAW_files_for_two_free_atoms_that_close_as_percent_of_the_kick": {"O–Si": -1.9}}, "what_it_leaves_in_r²SCAN": {"kick_eV": 35.7, "the_struck_atom_ends": "between sites, 1.9 Å from its start", "empty_sites": [], "atoms_out_of_place": 3, "those_atoms": [{"atom": "the struck O (number 3)", "moved_Å": 1.88, "nearest_site": "O", "from_that_site_Å": 0.91, "neighbours_Å": [["Si", 1.63], ["Si", 1.63]]}, {"atom": "another O (number 132)", "moved_Å": 1.66, "nearest_site": "O", "from_that_site_Å": 1.66, "neighbours_Å": [["Si", 1.57], ["Si", 1.76]]}, {"atom": "another Si (number 127)", "moved_Å": 0.87, "nearest_site": "Si", "from_that_site_Å": 0.87, "neighbours_Å": [["O", 1.57], ["O", 1.63], ["O", 1.64], ["O", 1.64]], "note": "It keeps the neighbours that it started with."}], "atoms_that_took_a_like_atom's_site": 0, "stored_energy_eV": 4.89, "stored_as_percent_of_the_kick": 14}, "what_the_weakest_kick_that_empties_a_site_leaves_in_r²SCAN": {"kick_eV": 42.8, "the_struck_atom_ends": "sharing a site of O with an atom of O, 3.8 Å from its start", "empty_sites": [{"element": "O", "from_the_struck_atom's_site_Å": 0.0}], "atoms_out_of_place": 2, "those_atoms": [{"atom": "the struck O (number 3)", "moved_Å": 3.75, "nearest_site": "O", "from_that_site_Å": 0.87, "from_the_nearest_empty_site_or_its_periodic_image_Å": 3.75, "shares_that_site_with_number": 133, "neighbours_Å": [["O", 1.49], ["Si", 1.72]]}, {"atom": "another O (number 133)", "moved_Å": 0.72, "nearest_site": "O", "from_that_site_Å": 0.72, "from_the_nearest_empty_site_or_its_periodic_image_Å": 3.66, "shares_that_site_with_number": 3, "neighbours_Å": [["O", 1.49], ["Si", 1.67], ["Si", 1.82]]}], "atoms_that_took_a_like_atom's_site": 0, "stored_energy_eV": 8.35, "stored_as_percent_of_the_kick": 20}, "energies_by_method": {"about": "Single points in VASP, without spin, on the r²SCAN structures from the kick of 35.7 eV, each less the perfect cell's energy in the same method. They show how far the methods agree on the energies behind the threshold, and aren't thresholds themselves.", "potential_energy_of_its_highest_frame": {"r²SCAN": {"eV": 25.56}, "PBEsol": {"eV": 23.43, "percent_over_r²SCAN": -8.3}, "RPBE": {"eV": 23.52, "percent_over_r²SCAN": -8.0}, "HSE06": {"eV": 26.37, "percent_over_r²SCAN": 3.2}, "with_other_settings": {"r²SCAN on four k-points": {"eV": 25.55, "percent_over_r²SCAN": 0.0}}, "the_methods_agree_on_its_sign": true}, "energy_stored_in_the_relaxed_damage": {"r²SCAN": {"eV": 4.89}, "PBEsol": {"eV": 4.96, "percent_over_r²SCAN": 1.5}, "RPBE": {"eV": 5.16, "percent_over_r²SCAN": 5.7}, "HSE06": {"eV": 5.41, "percent_over_r²SCAN": 10.7}, "with_other_settings": {"r²SCAN on four k-points": {"eV": 4.89, "percent_over_r²SCAN": 0.0}}, "the_methods_agree_on_its_sign": true}, "spin": "In r²SCAN, a start from parallel moments on the atoms around the damage finds no lower state with spin."}, "projectiles_from_r²SCAN's_threshold_for_any_damage": {"about": "The least energy with which each could hand a free atom of this element 34.2 eV, in one head-on collision. These aren't a real ion's thresholds: it loses energy on its way in and pushes on several atoms at once, but in a compound can hand on more by way of another element's atom.", "ions_eV": {"H": 153.0, "He": 53.4, "B": 35.5, "F": 34.5, "Ar": 41.9, "As": 59.0, "Xe": 88.3}, "electron_keV": 207.0}, "structures": {"about": "Lengths are in Å, positions are Cartesian, and atoms are counted from 0.", "primitive_cell": {"symbols": ["Si", "Si", "Si", "O", "O", "O", "O", "O", "O"], "cell": [[4.9076, 0.0, 0.0], [-2.4538, 4.2501, 0.0], [0.0, 0.0, 5.4025]], "positions": [[2.2936, 0.0, 3.6016], [3.7608, 1.9863, 1.8008], [1.307, 2.2638, 0.0], [-1.0976, 3.095, 2.9776], [0.3223, 1.752, 1.1768], [0.7753, 3.6532, 4.7784], [3.2291, 0.5969, 2.4248], [1.3562, 1.1551, 4.2256], [2.7761, 2.4981, 0.624]]}, "struck_atom_of_the_primitive_cell": 3, "supercell_in_primitive_vectors": [[-1, -3, 1], [3, 1, -1], [0, 2, 2]], "struck_atom_of_the_supercell": {"number": 3, "starts_at": [3.805, -5.407, 8.384]}, "supercell_after_the_kick_of_35.7_eV": {"symbols": ["Si", "Si", "Si", "O", "O", "O", "O", "O", "O", "Si", "Si", "Si", "O", "O", "O", "O", "O", "O", "Si", "Si", "Si", "O", "O", "O", "O", "O", "O", "Si", "Si", "Si", "O", "O", "O", "O", "O", "O", "Si", "Si", "Si", "O", "O", "O", "O", "O", "O", "Si", "Si", "Si", "O", "O", "O", "O", "O", "O", "Si", "Si", "Si", "O", "O", "O", "O", "O", "O", "Si", "Si", "Si", "O", "O", "O", "O", "O", "O", "Si", "Si", "Si", "O", "O", "O", "O", "O", "O", "Si", "Si", "Si", "O", "O", "O", "O", "O", "O", "Si", "Si", "Si", "O", "O", "O", "O", "O", "O", "Si", "Si", "Si", "O", "O", "O", "O", "O", "O", "Si", "Si", "Si", "O", "O", "O", "O", "O", "O", "Si", "Si", "Si", "O", "O", "O", "O", "O", "O", "Si", "Si", "Si", "O", "O", "O", "O", "O", "O", "Si", "Si", "Si", "O", "O", "O", "O", "O", "O", "Si", "Si", "Si", "O", "O", "O", "O", "O", "O", "Si", "Si", "Si", "O", "O", "O", "O", "O", "O", "Si", "Si", "Si", "O", "O", "O", "O", "O", "O", "Si", "Si", "Si", "O", "O", "O", "O", "O", "O"], "cell": [[2.4538, -12.7503, 5.4025], [12.269, 4.2501, -5.4025], [-4.9076, 8.5002, 10.8049]], "positions": [[7.23, -8.58, 8.97], [8.65, -6.45, 7.23], [6.18, -6.2, 5.49], [3.22, -7.2, 8.4], [5.26, -6.62, 6.76], [5.7, -5.01, 10.12], [8.13, -7.86, 7.84], [6.28, -7.49, 9.71], [7.68, -5.95, 6.04], [5.08, -3.93, 9.19], [6.26, -2.15, 7.16], [3.75, -1.98, 5.38], [1.38, -1.18, 8.37], [2.82, -2.54, 6.59], [3.27, -0.65, 10.15], [5.76, -3.6, 7.82], [3.78, -3.18, 9.64], [5.24, -1.75, 5.98], [4.73, -4.25, 14.43], [6.24, -2.31, 12.62], [3.7, -2.02, 10.86], [1.33, -1.11, 13.78], [2.71, -2.53, 12.0], [3.19, -0.59, 15.64], [5.73, -3.69, 13.28], [3.8, -3.06, 14.99], [5.24, -1.94, 11.37], [2.31, 0.04, 3.6], [3.84, 1.9, 1.74], [1.34, 2.5, 0.1], [-0.93, 3.33, 2.89], [0.25, 1.71, 1.09], [0.77, 3.72, 4.88], [3.33, 0.53, 2.44], [1.42, 1.25, 4.17], [2.96, 2.29, 0.47], [2.3, -0.02, 9.01], [3.77, 2.0, 7.22], [1.33, 2.3, 5.4], [-1.11, 3.04, 8.33], [0.37, 1.69, 6.56], [0.78, 3.61, 10.12], [3.23, 0.62, 7.86], [1.35, 1.09, 9.69], [2.79, 2.54, 6.05], [2.24, 0.02, 14.48], [3.72, 2.0, 12.64], [1.27, 2.25, 10.82], [-1.15, 3.08, 13.82], [0.24, 1.77, 11.97], [0.72, 3.68, 15.64], [3.18, 0.63, 13.31], [1.29, 1.15, 15.14], [2.71, 2.51, 11.49], [-0.22, 4.21, 9.0], [1.25, 6.25, 7.21], [-1.22, 6.55, 5.52], [-3.69, 7.42, 8.49], [-2.11, 6.17, 6.8], [-1.64, 7.85, 10.13], [0.69, 4.88, 7.84], [-1.21, 5.29, 9.68], [0.32, 6.77, 6.0], [-0.18, 4.23, 14.41], [1.32, 6.12, 12.55], [-1.17, 6.47, 10.79], [-3.57, 7.4, 13.81], [-2.13, 6.04, 12.03], [-1.73, 7.93, 15.65], [0.78, 4.75, 13.21], [-1.09, 5.45, 14.98], [0.35, 6.62, 11.36], [9.69, -4.26, 3.62], [11.13, -2.27, 1.79], [8.67, -2.01, -0.02], [6.32, -1.25, 2.9], [7.7, -2.63, 1.12], [8.18, -0.6, 4.69], [10.59, -3.65, 2.43], [8.76, -3.12, 4.29], [10.14, -1.76, 0.61], [9.59, -4.18, 8.99], [11.08, -2.16, 7.29], [8.73, -1.94, 5.39], [6.22, -1.12, 8.41], [7.73, -2.39, 6.59], [8.06, -0.57, 10.27], [10.51, -3.58, 7.81], [8.64, -3.02, 9.61], [10.2, -1.68, 6.01], [7.18, -0.05, 3.54], [8.67, 2.03, 1.79], [6.25, 2.27, 0.0], [3.84, 3.05, 2.89], [5.37, 1.7, 1.23], [5.74, 3.55, 4.7], [8.08, 0.66, 2.41], [6.13, 0.98, 4.22], [7.76, 2.5, 0.52], [7.19, 0.04, 9.05], [8.64, 1.9, 7.13], [6.19, 2.15, 5.35], [3.82, 3.1, 8.41], [5.24, 1.74, 6.59], [5.64, 3.71, 10.24], [8.13, 0.52, 7.82], [6.28, 1.23, 9.64], [7.71, 2.29, 5.87], [7.19, 0.01, 14.42], [8.72, 2.12, 12.63], [6.2, 2.32, 10.86], [3.81, 3.11, 13.81], [5.17, 1.73, 11.97], [5.75, 3.61, 15.55], [8.13, 0.8, 13.38], [6.15, 1.03, 15.14], [7.62, 2.61, 11.54], [4.77, 4.26, 9.0], [6.26, 6.19, 7.2], [3.77, 6.36, 5.46], [1.33, 7.37, 8.38], [2.73, 5.97, 6.61], [3.17, 7.9, 10.24], [5.74, 4.78, 7.79], [3.85, 5.47, 9.53], [5.2, 6.73, 6.09], [14.56, -4.06, 3.76], [16.04, -3.06, 1.46], [13.6, -2.14, -0.04], [11.17, -1.15, 2.97], [12.6, -2.51, 1.17], [13.0, -0.58, 4.82], [16.02, -4.6, 1.15], [13.41, -3.18, 4.49], [15.11, -2.08, 0.54], [12.1, 0.0, 3.61], [13.6, 1.95, 1.79], [11.14, 2.2, 0.02], [8.66, 3.16, 2.94], [10.17, 1.77, 1.24], [10.53, 3.65, 4.79], [13.08, 0.57, 2.45], [11.15, 1.18, 4.19], [12.63, 2.45, 0.6], [12.03, 0.06, 9.11], [13.5, 2.0, 7.24], [11.1, 2.26, 5.39], [8.54, 3.09, 8.2], [10.15, 1.69, 6.58], [10.7, 3.5, 9.66], [12.94, 0.63, 7.87], [11.15, 1.16, 9.81], [12.58, 2.5, 6.0], [9.65, 4.27, 3.58], [11.16, 6.16, 1.76], [8.67, 6.48, 0.02], [6.17, 7.41, 3.01], [7.69, 6.11, 1.27], [8.06, 7.98, 4.77], [10.65, 4.77, 2.4], [8.79, 5.5, 4.17], [10.18, 6.63, 0.56], [9.57, 4.19, 8.81], [11.03, 6.31, 7.16], [8.67, 6.6, 5.35], [6.35, 7.28, 8.39], [7.69, 5.99, 6.49], [8.28, 7.81, 10.14], [10.33, 4.94, 7.58], [8.61, 5.24, 9.6], [10.11, 6.97, 5.99], [7.27, 8.44, 9.04], [8.66, 10.53, 7.24], [6.21, 10.8, 5.43], [3.82, 11.65, 8.27], [5.25, 10.2, 6.59], [5.68, 12.05, 10.12], [8.14, 9.14, 7.87], [6.28, 9.51, 9.73], [7.67, 11.02, 6.06]]}}, "notes_on_the_results": {"doubts": ["The damage at 35.7 eV lies in a narrow window, since the next stronger kick that was tried, 39.1 eV, left none."]}, "run_times": ["r²SCAN relaxation of the crystal's own cell in VASP (9 atoms): 445 s on 16 vCPUs (AMD EPYC).", "r²SCAN relaxation in VASP (180 atoms): 1,150 s on 32 vCPUs (AMD EPYC).", "a leg of a r²SCAN trajectory in VASP, 36 runs (180 atoms): 701 to 3,797 s each on 32 vCPUs (AMD EPYC, Intel Xeon).", "r²SCAN relaxation after a trajectory, in VASP, 4 runs (180 atoms): 1,266 to 2,474 s each on 32 vCPUs (AMD EPYC).", "single points in VASP (r²SCAN, PBEsol, RPBE), 3 runs (180 atoms): 180 to 485 s each on 32 vCPUs (AMD EPYC, Intel Xeon).", "single point in VASP (r²SCAN), 4 runs (180 atoms): 320 to 905 s each on 32 vCPUs (AMD EPYC).", "single points in VASP (r²SCAN, HSE06), 3 runs (180 atoms): 1,364 to 1,849 s each on 32 vCPUs (AMD EPYC, Intel Xeon).", "r²SCAN single point in VASP, with Bader's charges by critic2 (180 atoms): 228 s on 32 vCPUs (Intel Xeon)."]}